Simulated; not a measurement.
{"formula": "Zr2Cr4Ni3C3", "space_group": "C2/c", "property": "relaxed structure and formation energy", "method": {"name": "r²SCAN", "program": "dft", "known_error": "On magnetic metals in our tests, it missed measured formation enthalpies by 0.08 eV per atom and volumes by 2% on average. Its competing phases and elements may have used any of our builds. Put on one zero, their energies agreed within 0.13 meV per atom in nine of ten, but about one magnetic run in fifty ended in another state."}, "notes": ["A learned potential took the relaxation's first steps, and DFT finished it. No distortion of lower symmetry was looked for, except any that an order of spins or orbitals brings, so the crystal may be unstable against one.", "The hull is built from a list of measured and predicted phases of these elements, in the same method. Most of those were relaxed by a learned potential and then loosely by DFT, which in a few left the potential's cell as it was.", "In our tests the cohesive energies of 22 transition metals missed by 0.4 eV per atom on average, and a compound carries its elements' errors in proportion.", "The states at the Fermi level are averaged over about 0.1 eV.", "A label such as Cr1 counts that element's sites, in the structure's order.", "Our list of phases has no other structure of this formula, so none was compared.", "r²SCAN puts the magnetic metals Cr, Fe and Co too low in energy beside many of their compounds, so one that has been made can seem unstable, most of all where that element is among its competing phases. In our tests, the formation energies of CoSb, Co₂P, Zr₂Co, HfCo₂, FeGe, FeSi and Cr₃Si lay about 0.1 to 0.2 eV per atom above measured ones, but those of Pt's alloys with Cr or Fe (CrPt₃, FePt, FePt₃ and Fe₃Pt) lay about as far below.", "r²SCAN can give a metal moments that are too large, or that the real one lacks, and can choose the wrong order."], "values": {"formation_energy_eV_per_atom": -0.27, "energy_above_hull_meV_per_atom": 65, "cohesive_energy_eV_per_atom": 5.45, "band_gap_eV": 0.0, "states_at_fermi_level_per_eV_per_atom": 0.59, "unenhanced_sommerfeld_coefficient_mJ_per_K2_per_mol_of_atoms": 1.38, "density_g_per_cm3": 7.14, "volume_Å3_per_atom": 11.68, "magnetic_order": "antiferromagnetic", "kind_of_order_is_decided_in_this_method": true, "net_moment_μB_per_formula_unit": 0.0, "dimensions_of_bonding": 3, "is_polar": false, "nearest_neighbours_Å": {"Cr–C": 1.96, "Zr–C": 2.28, "Cr–Ni": 2.54}, "neighbours": {"Zr": "3 C at 2.28 Å, 8 Cr at 2.93 to 3.03 Å, 6 Ni at 2.97 to 3.08 Å and 2 Zr at 3.22 and 3.40 Å", "Cr1 and Cr2": "3 C at 1.96 to 1.99 Å, 3 Ni at 2.54 to 2.57 Å, 5 Cr at 2.67 to 2.99 Å and 4 Zr at 2.93 to 3.03 Å", "Ni1 and Ni2": "4 Ni at 2.55 to 2.56 Å, 4 Cr at 2.54 to 2.57 Å and 4 Zr at 2.97 to 3.08 Å", "C1 and C2": "4 Cr at 1.96 to 1.99 Å and 2 Zr at 2.28 Å [CCr₄Zr₂ octahedron, angles 85 to 98°]"}, "lowest_mixture_of_other_formulas": [{"formula": "ZrC", "space_group": "Fm-3m", "share_of_atoms": 0.333, "formation_energy_eV_per_atom": -1.003, "structure_is_from": "the Materials Project"}, {"formula": "Ni", "share_of_atoms": 0.25}, {"formula": "Cr3C2", "space_group": "Pnma", "share_of_atoms": 0.208, "formation_energy_eV_per_atom": -0.004, "structure_is_from": "the Materials Project"}, {"formula": "Cr", "share_of_atoms": 0.208}], "energy_above_that_mixture_meV_per_atom": 65}, "structure": {"cell": {"a": 8.859, "b": 5.112, "c": 12.75, "beta": 103.75}, "sites": [["Zr", "8f", 0.04, 0.0817, 0.88], ["Cr", "8f", 0.111, 0.4081, 0.0819], ["Cr", "8f", 0.2263, 0.4208, 0.4185], ["Ni", "4e", 0, 0.4222, 0.25], ["Ni", "8f", 0.248, 0.1638, 0.2509], ["C", "4c", 0.25, 0.25, 0], ["C", "8f", 0.0862, 0.2579, 0.4999]], "relaxed_in": "r²SCAN", "before_relaxation": {"source": "a calculated one from the Open Quantum Materials Database", "space_group": "C2/c", "cell": {"a": 8.774, "b": 5.068, "c": 12.857, "beta": 103.56}, "sites": [["Zr", "8f", 0.0387, 0.0809, 0.8775], ["Cr", "8f", 0.1104, 0.4049, 0.0787], ["Cr", "8f", 0.2285, 0.423, 0.4213], ["Ni", "4e", 0, 0.4188, 0.25], ["Ni", "8f", 0.2476, 0.1603, 0.2515], ["C", "4c", 0.25, 0.25, 0], ["C", "8f", 0.0867, 0.2597, 0.5]]}}, "notes_on_the_results": {"notes": ["Through its 3 C, Zr shares edges with 1 Zr and 2 Cr, and corners with 1 Zr (Zr–C–Zr 180°) and 8 Cr. Through its 3 C, each Cr shares edges with 1 Zr and 2 Cr, and corners with 4 Zr and 5 Cr (Cr–C–Cr 94 to 180°). That count leaves out Ni.", "The formation energy is relative to ω-Zr (lower in r²SCAN than its usual form), antiferromagnetic bcc Cr, ferromagnetic fcc Ni and graphite."]}, "run_times": {"relaxation_and_ground_state": ["The learned potential PET-OMat, first guess at the structure, which DFT may not use (24 atoms): 15 s on 4 vCPUs (AMD EPYC).", "r²SCAN single point (24 atoms, 36 k-points, spin-polarised): 65 s on 4 vCPUs (Intel Xeon).", "r²SCAN single point, 83 runs: from 17 s (24 atoms, 160 k-points, light settings) to 6.5 min (24 atoms, 160 k-points, spin-polarised, light settings) on 16 vCPUs, summing to 2.7 h.", "r²SCAN relaxation, 7 runs: from 45 s (24 atoms, 160 k-points, 6 steps) to 7.5 min (24 atoms, 160 k-points, spin-polarised, 6 steps) on 16 vCPUs (Intel Xeon), summing to 22 min.", "r²SCAN single point, with its SCF unconverged (24 atoms, 160 k-points, spin-polarised, light settings): 33 min on 16 vCPUs (Intel Xeon).", "r²SCAN single point (24 atoms, 160 k-points, spin-polarised, light settings): 10 min on 32 vCPUs (Intel Xeon).", "r²SCAN single point with band energies, 2 runs (24 atoms, 320 k-points, bands at 224 k-points, spin-polarised): 6.5 to 6.7 min each on 16 vCPUs (Intel Xeon).", "Together these used 66 vCPU-hours."]}}